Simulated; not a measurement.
{"formula": "KIn2AcBr6", "space_group": "R3", "property": "orbital make-up of the electronic states", "method": {"name": "r²SCAN+rVV10, with Löwdin's projections of the states", "program": "our DFT code", "known_error": "In our tests on 61 crystals, our DFT code and VASP agreed within 0.05 eV on a centre and 1 point on a share nine times in ten, but another choice of orbitals often changes a share by 10 to 60% of itself, and typically moves a centre by 0.1 eV, or by 0.3 for an early metal's d and 0.7 for a metal's p."}, "notes": ["Our DFT code projects the states on free atoms' orbitals, made orthogonal by Löwdin's method, and our own script averages over energy, so counts and shares are approximate.", "A shell's centre is the mean energy of the middle 80% of its filled states, over all its element's atoms, and its marks are the means around their 10% and 90% points. Its count includes its share of the bonds, so a formally empty shell has one too.", "Energies are from the valence-band top, and states are counted down to −12 eV, or −17 for K 3p, In 5s, In 5p, Ac 6d and Br 4p. A shell may have gaps between its marks, so its centre is a mean and needn't be a level. Weight in a distant band can pull a mark far out, and the centre too.", "The shares of the highest filled and the lowest empty state are means over any states that are degenerate with them. Those within 0.3 eV can differ, since a flatter band nearby can outweigh that state.", "The rest of the states lies in shells that aren't named, such as most elements' outer s, or in no orbital, as between the atoms. Most metals' empty p shells aren't projected on, so their neighbours' counts and shares take in part of that weight.", "The d shell of Ac is wide enough to take in part of the neighbours' states, so its weight in the filled states can be too high.", "The f shell of Ac is empty in the free atom, so its count is mixed in from other states, and its weight in the filled states depends much on the projection.", "These states are calculated without spin–orbit coupling, which would split Br 4p and In 5p.", "The remaining notes are on the crystal's structure and ground state.", "The gap of a halide in r²SCAN+rVV10 is typically 25 to 35% too narrow, by our tests."], "caution": "The crystal's structure or ground state is in some doubt; see the notes after the results.", "values": {"filled_shells": {"K 3p": {"electrons_per_atom": 6.0, "centre_eV": -12.81, "lower_mark_eV": -13.0, "upper_mark_eV": -12.7}, "In 5s": {"electrons_per_atom": 1.9, "centre_eV": -2.12, "lower_mark_eV": -4.2, "upper_mark_eV": -0.1}, "In 5p": {"electrons_per_atom": 0.8, "centre_eV": null, "lower_mark_eV": null, "upper_mark_eV": -1.4}, "Ac 6d": {"electrons_per_atom": 1.6, "centre_eV": null, "lower_mark_eV": null, "upper_mark_eV": -1.6}, "Ac 5f": {"electrons_per_atom": 0.4, "centre_eV": -2.05, "lower_mark_eV": -3.5, "upper_mark_eV": -1.0}, "Br 4p": {"electrons_per_atom": 5.4, "centre_eV": -2.13, "lower_mark_eV": -3.3, "upper_mark_eV": -1.3}}, "shares_within_0.3_eV_of_the_valence_band_top_percent": {"In 5s": 48, "Br 4p": 45, "In 5p": 3, "Ac 6d": 2, "Ac 5f": 1, "the rest": 1}, "shares_within_0.3_eV_of_the_conduction_band_bottom_percent": {"In 5p": 64, "Ac 6d": 13, "Br 4p": 7, "Ac 5f": 1, "the rest": 15}, "shares_of_the_highest_filled_state_percent": {"In 5s": 47, "Br 4p": 43, "In 5p": 5, "Ac 6d": 3, "Ac 5f": 1, "the rest": 1}, "shares_of_the_lowest_empty_state_percent": {"In 5p": 66, "Ac 6d": 9, "Br 4p": 5, "Ac 5f": 2, "the rest": 18}}, "structure": {"cell": {"a": 8.392, "c": 18.939}, "sites": [["K", "3a", 0, 0, 0], ["In", "3a", 0, 0, 0.2292], ["In", "3a", 0, 0, 0.7436], ["Ac", "3a", 0, 0, 0.5176], ["Br", "9b", 0.0199, 0.4016, 0.7819], ["Br", "9b", 0.0008, 0.73, 0.6252]], "relaxed_in": "r²SCAN+rVV10", "starting_structure": "a calculated one from the Alexandria database"}, "ground_state": {"method": "r²SCAN+rVV10", "program": "our DFT code", "energy_above_hull_meV_per_atom": 96, "magnetic_order": "none"}, "notes_on_the_results": {"notes": ["Part of In 5p lies far down, among the s bands, which pull its lower mark down to −14.5 eV, and can pull its centre too, which comes out at −3.98 eV, so neither is given as a value.", "Part of Ac 6d lies far down, among the s bands, which pull its lower mark down to −14.4 eV, and can pull its centre too, which comes out at −4.32 eV, so neither is given as a value.", "The highest energy at which K 3p holds most of the states is −12.72 eV, and the next band begins 8.30 eV above that.", "The remaining notes are on the crystal's structure and ground state.", "The crystal's relaxation moved far from the starting structure."]}, "run_times": {"this_property": ["Our DFT code, r²SCAN+rVV10 single point with density of states (10 atoms, 4×4×4 k-mesh, 8×8×8 k-mesh for the density of states): 39 s on 16 vCPUs (Intel Xeon)."]}}